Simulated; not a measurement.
{"formula": "CsRbSe", "space_group": "Pnma", "property": "band gap", "method": {"name": "HSE06, without phonons or spin–orbit coupling, but for the values that name the coupling", "program": "dft", "known_error": "In our tests on 150 semiconductors to which it gave 1 to 4 eV, HSE06 missed the measured gap by 0.3 eV on average, and was up to about 1 eV too narrow in ionic ones."}, "notes": ["In our tests on 16 gaps under 4 eV, HSE06 with the coupling was 0.2 eV narrower than measured on average, and it can be 1 eV narrower in an ionic crystal."], "values": {"band_gap_eV": 2.95, "gap_type": "direct", "valence_top_at": "Γ", "conduction_bottom_at": "Γ", "least_direct_gap_eV": 2.95, "band_gap_with_spin_orbit_eV": 2.9}, "structure": {"cell": {"a": 8.696, "b": 5.418, "c": 10.205}, "sites": [["Cs", "4c", 0.0222, 0.25, 0.1843], ["Rb", "4c", 0.1525, 0.25, 0.5762], ["Se", "4c", 0.261, 0.25, 0.8933]], "relaxed_in": "r²SCAN+rVV10", "starting_structure": "a calculated one from the Alexandria database"}, "ground_state": {"method": "r²SCAN+rVV10", "program": "dft", "energy_above_hull_meV_per_atom": 0, "band_gap_eV": 2.54, "magnetic_order": "none"}, "notes_on_the_results": {"notes": ["The gap with spin–orbit coupling is HSE06's, less the 0.05 eV that the coupling takes from the gap in r²SCAN on this structure."]}, "run_times": {"this_property": ["HSE06 single point with band energies (12 atoms, 45 k-points, bands at 7 k-points): 24 s on 32 vCPUs (AMD EPYC).", "r²SCAN single point, 2 runs (12 atoms): 12 s (90 k-points) and 13 s (24 k-points) on 4 vCPUs (AMD EPYC).", "r²SCAN single point with band energies (12 atoms, 24 k-points, bands at 58 k-points): 9 s on 16 vCPUs (AMD EPYC).", "r²SCAN single point with band energies (12 atoms, 24 k-points, bands at 4 k-points): 14 s on 4 vCPUs (AMD EPYC).", "r²SCAN+SOC single point with band energies (12 atoms, 24 k-points, with a search for the band edges over many further k-points): 18 s on 16 vCPUs (AMD EPYC).", "Together these used 23 vCPU-minutes.", "Of these, the runs added for a study of the band edges with spin–orbit coupling (methods run: r²SCAN, r²SCAN+SOC) used 9.8 vCPU-minutes.", "A calculation may also rest on runs that weren't added for it."]}}